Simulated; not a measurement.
{"title": "The resistivity that Al6Re's own point defects add", "method": "Plane-wave PAW DFT, at 570 eV with a Fermi–Dirac smearing of 0.1 eV. In a small cell of 56 sites, r²SCAN relaxed each defect from one or more shaken starts with no symmetry, and the lowest end was searched for lower electronic and magnetic states in each functional but LAK, which is run without spin, and only where r²SCAN finds no moment. A moment that gains under 0.01 eV is dropped. That form, and up to two within 0.2 eV of it, were then relaxed with their symmetry held in a large cell of 224 sites at the crystal's own lattice, which chose between them. The resistivity is that of a lone defect in the infinite metal, to all orders in the large cell's self-consistent potential (on 3×3×3 k-points), and is averaged over its equivalent sites and orientations. One at.% is one defect for each 100 of the crystal's atoms. PBEsol, RPBE and LAK take the same structure, scaled to their own volume of the crystal. It's the cold, dilute limit, with no phonons, clusters or Kondo effect, and with no spin–orbit coupling unless that is named.", "our tests": "In our r²SCAN tests on about ten symmetric defects in six good metals, a denser mesh or a smearing of 0.04 eV changed the resistivity by at most 2%, and a cell of half the size by at most 4% (or 5% for one very weak scatterer). On 28 impurities' places, about twice as many fresh starts of the same kinds found nothing lower by more than about 0.01 eV, but other kinds of start often did. The functionals' spread is no bound on the error.", "lab check": "This method passed its lab check on elemental metals. The main method differed from the measured residual resistivities of 67 solutes and vacancies, in 12 elemental metals, by 30% on average, where our limit for passing is 35%. The 6 vacancies were off by a factor of 1.6 on average (5 too high), and the 12 solutes in cobalt by a factor of 1.6 on average (11 too low). The worst was a magnetic solute, too low by a factor of 4.9 in r²SCAN, but within a quarter in three other functionals. The main method differed from 6 less certain values, among them Ru's only two, by a factor of 2.3 on average. We found no measurement for Rh, Ir or a compound.", "host": {"formula": "Al6Re", "structure": "space group Cmcm", "space group": "Cmcm (63)", "a, b and c in r²SCAN, Å": [7.588, 6.575, 8.999]}, "defects": [{"defect": "Al begun between the sites, with a host atom displaced", "the added resistivity in the dilute limit, in µΩ·cm per at.%, as a mean over directions": {"r²SCAN": 56.6, "PBEsol": 57.8, "RPBE": 61.7, "LAK": 55.1}, "the methods' range, as % of their mean": 11, "that resistivity along each axis, in r²SCAN": {"a": 91.2, "b": 42.3, "c": 36.4}, "that resistivity from the small cell, in r²SCAN": {"relaxed": 53.8, "relaxed, with spin–orbit coupling": 54.6}, "the relaxed defect, in r²SCAN": {"nearest atoms' distances from it, Å (and those of their sites in the perfect crystal)": ["1 Al at 2.46 (2.02)", "1 Al at 2.54 (2.19)", "1 Re at 2.54 (2.57)", "2 Al at 2.63 (1.56)", "1 Al at 2.78 (2.83)", "2 Al at 2.89 (2.90)", "1 Re at 3.05 (3.18)"], "largest move of a host atom, Å": 1.17, "swelling of the crystal at a fixed number of sites, Å³, from the stress": 8.5}, "search": {"starts": 8, "of which ended in this form": 2, "next lowest ends, in r²SCAN": [{"eV higher, in the large cell": 0.0, "nearest atoms": {"Al": 8, "Re": 2}, "shortest distance, Å": 2.54}, {"eV higher, in the small cell": 0.45, "nearest atoms": {"Al": 8, "Re": 2}, "shortest distance, Å": 2.48}]}, "doubts": ["Some of these results are doubtful; see the notes after them."], "notes_on_the_results": {"doubts": ["Defects add very much in this crystal, as they do in semimetals. The value is only the slope at vanishing concentration, with the pure, cold crystal's Fermi level. A whole at.% would shift and blur the bands, and may add far less, as it may at room temperature.", "A host atom has moved 1.17 Å from its site, so the name says only how the defect began, and the method is less reliable for it.", "Another form lies within 0.04 eV, and may be the real one."]}}, {"defect": "Re begun between the sites, with a host atom displaced", "the added resistivity in the dilute limit, in µΩ·cm per at.%, as a mean over directions": {"r²SCAN": 119.0, "PBEsol": 123.0, "RPBE": 129.0, "LAK": 117.0}, "the methods' range, as % of their mean": 10, "that resistivity along each axis, in r²SCAN": {"a": 167.0, "b": 100.0, "c": 90.2}, "that resistivity from the small cell, in r²SCAN": {"relaxed": 107.0, "relaxed, with spin–orbit coupling": 110.0}, "the relaxed defect, in r²SCAN": {"nearest atoms' distances from it, Å (and those of their sites in the perfect crystal)": ["1 Al at 2.48 (1.49)", "1 Al at 2.49 (2.05)", "2 Al at 2.50 (2.19)", "1 Al at 2.59 (2.58)", "1 Al at 2.60 (2.58)", "1 Al at 2.62 (2.77)", "1 Al at 2.63 (2.78)", "1 Re at 2.96 (2.95)", "1 Al at 2.99 (3.65)"], "largest move of a host atom, Å": 1.03, "swelling of the crystal at a fixed number of sites, Å³, from the stress": 9.2}, "search": {"starts": 4, "of which ended in this form": 2, "next lowest ends, in r²SCAN": [{"eV higher, in the large cell": 0.01, "nearest atoms": {"Al": 9}, "shortest distance, Å": 2.4}, {"eV higher, in the small cell": 1.6, "nearest atoms": {"Al": 8, "Re": 2}, "shortest distance, Å": 2.39}]}, "doubts": ["Some of these results are doubtful; see the notes after them."], "notes_on_the_results": {"doubts": ["Defects add very much in this crystal, as they do in semimetals. The value is only the slope at vanishing concentration, with the pure, cold crystal's Fermi level. A whole at.% would shift and blur the bands, and may add far less, as it may at room temperature.", "A host atom has moved 1.03 Å from its site, so the name says only how the defect began, and the method is less reliable for it.", "Even the large cell's outer half moves by 0.04 Å (rms), where under 0.01 is usual, so the defect's resistivity and energy may depend on the cell.", "Another form lies within 0.04 eV, and may be the real one."]}}, {"defect": "a vacancy on the Al site 8e", "the added resistivity in the dilute limit, in µΩ·cm per at.%, as a mean over directions": {"r²SCAN": 48.4, "PBEsol": 46.0, "RPBE": 46.8, "LAK": 49.1}, "the methods' range, as % of their mean": 7, "that resistivity along each axis, in r²SCAN": {"a": 74.4, "b": 40.5, "c": 30.3}, "that resistivity from the small cell, in r²SCAN": {"relaxed": 65.1, "with the host's atoms left on their sites": 86.9, "relaxed, with spin–orbit coupling": 67.8}, "the relaxed defect, in r²SCAN": {"nearest atoms' distances from the empty site, Å (and those of their sites in the perfect crystal)": ["1 Al at 2.50 (2.66)", "2 Al at 2.68 (2.76)", "2 Al at 2.70 (2.85)", "2 Re at 2.70 (2.63)", "2 Al at 2.75 (2.90)", "2 Al at 2.93 (2.96)"], "largest move of a host atom, Å": 0.16, "swelling of the crystal at a fixed number of sites, Å³, from the stress": -2.4}, "search": {"starts": 1}, "doubts": ["Some of these results are doubtful; see the notes after them."], "notes_on_the_results": {"doubts": ["Defects add very much in this crystal, as they do in semimetals. The value is only the slope at vanishing concentration, with the pure, cold crystal's Fermi level. A whole at.% would shift and blur the bands, and may add far less, as it may at room temperature.", "The small cell's value is 35% higher, so the large one's may not have converged."]}}, {"defect": "a vacancy on the Al site 8f", "the added resistivity in the dilute limit, in µΩ·cm per at.%, as a mean over directions": {"r²SCAN": 40.2, "PBEsol": 38.0, "RPBE": 38.3, "LAK": 40.7}, "the methods' range, as % of their mean": 7, "that resistivity along each axis, in r²SCAN": {"a": 60.0, "b": 31.3, "c": 29.3}, "that resistivity from the small cell, in r²SCAN": {"relaxed": 53.0, "with the host's atoms left on their sites": 89.9, "relaxed, with spin–orbit coupling": 55.5}, "the relaxed defect, in r²SCAN": {"nearest atoms' distances from the empty site, Å (and those of their sites in the perfect crystal)": ["1 Al at 2.31 (2.51)", "1 Al at 2.41 (2.69)", "1 Re at 2.56 (2.52)", "2 Al at 2.73 (2.76)", "2 Al at 2.78 (2.90)", "2 Al at 2.87 (2.96)"], "largest move of a host atom, Å": 0.31, "swelling of the crystal at a fixed number of sites, Å³, from the stress": -3.7}, "search": {"starts": 1}, "doubts": ["Some of these results are doubtful; see the notes after them."], "notes_on_the_results": {"doubts": ["Defects add very much in this crystal, as they do in semimetals. The value is only the slope at vanishing concentration, with the pure, cold crystal's Fermi level. A whole at.% would shift and blur the bands, and may add far less, as it may at room temperature.", "The small cell's value is 32% higher, so the large one's may not have converged."]}}, {"defect": "a vacancy on the Al site 8g", "the added resistivity in the dilute limit, in µΩ·cm per at.%, as a mean over directions": {"r²SCAN": 46.5, "PBEsol": 42.7, "RPBE": 42.9, "LAK": 47.4}, "the methods' range, as % of their mean": 10, "that resistivity along each axis, in r²SCAN": {"a": 75.2, "b": 34.9, "c": 29.4}, "that resistivity from the small cell, in r²SCAN": {"relaxed": 62.2, "with the host's atoms left on their sites": 80.9, "relaxed, with spin–orbit coupling": 65.1}, "the relaxed defect, in r²SCAN": {"nearest atoms' distances from the empty site, Å (and those of their sites in the perfect crystal)": ["1 Al at 2.63 (2.74)", "1 Re at 2.69 (2.59)", "2 Al at 2.77 (2.85)", "1 Re at 2.77 (2.66)", "2 Al at 2.86 (2.96)", "2 Al at 2.90 (2.95)", "2 Al at 2.94 (2.96)"], "largest move of a host atom, Å": 0.12, "swelling of the crystal at a fixed number of sites, Å³, from the stress": 0.1}, "search": {"starts": 1}, "doubts": ["Some of these results are doubtful; see the notes after them."], "notes_on_the_results": {"doubts": ["Defects add very much in this crystal, as they do in semimetals. The value is only the slope at vanishing concentration, with the pure, cold crystal's Fermi level. A whole at.% would shift and blur the bands, and may add far less, as it may at room temperature.", "The small cell's value is 34% higher, so the large one's may not have converged."]}}, {"defect": "a vacancy on the Re site", "the added resistivity in the dilute limit, in µΩ·cm per at.%, as a mean over directions": {"r²SCAN": 86.3, "PBEsol": 88.9, "RPBE": 95.0, "LAK": 90.9}, "the methods' range, as % of their mean": 10, "that resistivity along each axis, in r²SCAN": {"a": 146.0, "b": 48.2, "c": 64.5}, "that resistivity from the small cell, in r²SCAN": {"relaxed": 87.3, "with the host's atoms left on their sites": 76.4, "relaxed, with spin–orbit coupling": 95.4}, "the relaxed defect, in r²SCAN": {"nearest atoms' distances from the empty site, Å (and those of their sites in the perfect crystal)": ["2 Al at 2.41 (2.52)", "2 Al at 2.52 (2.59)", "4 Al at 2.64 (2.63)", "2 Al at 2.65 (2.66)"], "largest move of a host atom, Å": 0.16, "swelling of the crystal at a fixed number of sites, Å³, from the stress": -6.2}, "search": {"starts": 1}, "doubts": ["Some of these results are doubtful; see the notes after them."], "notes_on_the_results": {"doubts": ["Defects add very much in this crystal, as they do in semimetals. The value is only the slope at vanishing concentration, with the pure, cold crystal's Fermi level. A whole at.% would shift and blur the bands, and may add far less, as it may at room temperature."]}}, {"defect": "Al on the Re site", "the added resistivity in the dilute limit, in µΩ·cm per at.%, as a mean over directions": {"r²SCAN": 148.0, "PBEsol": 154.0, "RPBE": 162.0, "LAK": 152.0}, "the methods' range, as % of their mean": 9, "that resistivity along each axis, in r²SCAN": {"a": 247.0, "b": 90.1, "c": 107.0}, "that resistivity from the small cell, in r²SCAN": {"relaxed": 180.0, "with the host's atoms left on their sites": 190.0, "relaxed, with spin–orbit coupling": 185.0}, "the relaxed defect, in r²SCAN": {"nearest atoms' distances from it, Å (and those of their sites in the perfect crystal)": ["2 Al at 2.60 (2.45)", "2 Al at 2.66 (2.68)", "4 Al at 2.70 (2.62)", "2 Al at 2.80 (2.73)"], "largest move of a host atom, Å": 0.16, "distance from the site's middle, Å": 0.18, "swelling of the crystal at a fixed number of sites, Å³, from the stress": 3.6}, "search": {"starts": 1}, "doubts": ["Some of these results are doubtful; see the notes after them."], "notes_on_the_results": {"doubts": ["Defects add very much in this crystal, as they do in semimetals. The value is only the slope at vanishing concentration, with the pure, cold crystal's Fermi level. A whole at.% would shift and blur the bands, and may add far less, as it may at room temperature.", "The small cell's value is 22% higher, so the large one's may not have converged."]}}, {"defect": "Re on the Al site 8e", "the added resistivity in the dilute limit, in µΩ·cm per at.%, as a mean over directions": {"r²SCAN": 98.3, "PBEsol": 107.0, "RPBE": 108.0, "LAK": 93.9}, "the methods' range, as % of their mean": 14, "that resistivity along each axis, in r²SCAN": {"a": 160.0, "b": 72.7, "c": 62.4}, "that resistivity from the small cell, in r²SCAN": {"relaxed": 97.8, "with the host's atoms left on their sites": 105.0, "relaxed, with spin–orbit coupling": 101.0}, "the relaxed defect, in r²SCAN": {"nearest atoms' distances from it, Å (and those of their sites in the perfect crystal)": ["2 Al at 2.62 (2.74)", "2 Re at 2.62 (2.64)", "1 Al at 2.75 (2.69)", "2 Al at 2.75 (2.84)", "2 Al at 2.77 (2.91)", "2 Al at 2.86 (2.96)"], "largest move of a host atom, Å": 0.19, "swelling of the crystal at a fixed number of sites, Å³, from the stress": -1.3}, "search": {"starts": 1}, "doubts": ["Some of these results are doubtful; see the notes after them."], "notes_on_the_results": {"doubts": ["Defects add very much in this crystal, as they do in semimetals. The value is only the slope at vanishing concentration, with the pure, cold crystal's Fermi level. A whole at.% would shift and blur the bands, and may add far less, as it may at room temperature."]}}, {"defect": "Re on the Al site 8f", "the added resistivity in the dilute limit, in µΩ·cm per at.%, as a mean over directions": {"r²SCAN": 97.4, "PBEsol": 101.0, "RPBE": 102.0, "LAK": 92.8}, "the methods' range, as % of their mean": 9, "that resistivity along each axis, in r²SCAN": {"a": 142.0, "b": 80.7, "c": 69.6}, "that resistivity from the small cell, in r²SCAN": {"relaxed": 98.0, "with the host's atoms left on their sites": 114.0, "relaxed, with spin–orbit coupling": 101.0}, "the relaxed defect, in r²SCAN": {"nearest atoms' distances from it, Å (and those of their sites in the perfect crystal)": ["1 Al at 2.46 (2.44)", "2 Al at 2.65 (2.73)", "1 Re at 2.66 (2.58)", "1 Al at 2.69 (2.80)", "2 Al at 2.79 (2.87)", "2 Al at 2.82 (3.00)", "2 Al at 2.95 (3.01)"], "largest move of a host atom, Å": 0.22, "distance from the site's middle, Å": 0.11, "swelling of the crystal at a fixed number of sites, Å³, from the stress": -3.0}, "search": {"starts": 1}, "doubts": ["Some of these results are doubtful; see the notes after them."], "notes_on_the_results": {"doubts": ["Defects add very much in this crystal, as they do in semimetals. The value is only the slope at vanishing concentration, with the pure, cold crystal's Fermi level. A whole at.% would shift and blur the bands, and may add far less, as it may at room temperature."]}}, {"defect": "Re on the Al site 8g", "the added resistivity in the dilute limit, in µΩ·cm per at.%, as a mean over directions": {"r²SCAN": 106.0, "PBEsol": 110.0, "RPBE": 111.0, "LAK": 105.0}, "the methods' range, as % of their mean": 6, "that resistivity along each axis, in r²SCAN": {"a": 164.0, "b": 81.0, "c": 74.7}, "that resistivity from the small cell, in r²SCAN": {"relaxed": 105.0, "with the host's atoms left on their sites": 107.0, "relaxed, with spin–orbit coupling": 108.0}, "the relaxed defect, in r²SCAN": {"nearest atoms' distances from it, Å (and those of their sites in the perfect crystal)": ["1 Re at 2.58 (2.47)", "2 Al at 2.70 (2.71)", "2 Al at 2.70 (2.82)", "1 Al at 2.76 (2.85)", "2 Al at 2.88 (3.12)", "1 Re at 2.91 (2.85)", "2 Al at 2.96 (2.98)", "1 Al at 3.14 (3.19)"], "largest move of a host atom, Å": 0.26, "distance from the site's middle, Å": 0.26, "swelling of the crystal at a fixed number of sites, Å³, from the stress": -1.3}, "search": {"starts": 1}, "doubts": ["Some of these results are doubtful; see the notes after them."], "notes_on_the_results": {"doubts": ["Defects add very much in this crystal, as they do in semimetals. The value is only the slope at vanishing concentration, with the pure, cold crystal's Fermi level. A whole at.% would shift and blur the bands, and may add far less, as it may at room temperature."]}}], "off its composition": {"about": "The host's chemical potentials are those of dilute vacancies and antisites (and of any self-interstitials that were calculated) at a low temperature. An excess is held by the commonest of them, as long as that has under 2% of its sites at 400 °C. Near that limit, or near a switch, several defects share it. In our tests the given value was then up to 45% off at that limit, and up to severalfold or more at a switch. No second phase is allowed for, so a real compound may not get that far off its composition.", "energies of formation at the exact composition, eV": {"Al begun between the sites, with a host atom displaced": {"r²SCAN": 1.24, "PBEsol": 1.3, "RPBE": 1.32}, "Re begun between the sites, with a host atom displaced": {"r²SCAN": 2.7, "PBEsol": 2.6, "RPBE": 2.67}, "a vacancy on the Al site 8e": {"r²SCAN": 2.11, "PBEsol": 2.05, "RPBE": 1.87}, "a vacancy on the Al site 8f": {"r²SCAN": 1.23, "PBEsol": 1.23, "RPBE": 1.08}, "a vacancy on the Al site 8g": {"r²SCAN": 2.27, "PBEsol": 2.28, "RPBE": 2.05}, "a vacancy on the Re site": {"r²SCAN": 1.23, "PBEsol": 1.23, "RPBE": 1.08}, "Al on the Re site": {"r²SCAN": 1.27, "PBEsol": 1.28, "RPBE": 1.17}, "Re on the Al site 8e": {"r²SCAN": 2.4, "PBEsol": 2.21, "RPBE": 2.26}, "Re on the Al site 8f": {"r²SCAN": 1.86, "PBEsol": 1.75, "RPBE": 1.79}, "Re on the Al site 8g": {"r²SCAN": 3.01, "PBEsol": 2.82, "RPBE": 2.84}}, "the switch for Al": "As the excess grows another defect takes it over, unless a second phase forms first. In equilibrium at 400 °C, with no vibrations, the fraction of their sites that each has at that switch is about 3e-08 in r²SCAN, 6e-08 in PBEsol and 9e-05 in RPBE.", "an excess of Al, below the switch": {"is held by": {"r²SCAN": "a vacancy on the Re site", "PBEsol": "a vacancy on the Re site", "RPBE": "a vacancy on the Re site"}, "added resistivity in the dilute limit, µΩ·cm for each at.% more Al": {"r²SCAN": 101.0, "PBEsol": 104.0, "RPBE": 111.0}, "doubt": "Defects add very much in this crystal, as they do in semimetals. The value is only the slope at vanishing concentration, with the pure, cold crystal's Fermi level. A whole at.% would shift and blur the bands, and may add far less, as it may at room temperature."}, "an excess of Al, above the switch": {"is held by": {"r²SCAN": "Al on the Re site", "PBEsol": "Al on the Re site", "RPBE": "Al on the Re site"}, "added resistivity in the dilute limit, µΩ·cm for each at.% more Al": {"r²SCAN": 148.0, "PBEsol": 154.0, "RPBE": 162.0}, "doubt": "Defects add very much in this crystal, as they do in semimetals. The value is only the slope at vanishing concentration, with the pure, cold crystal's Fermi level. A whole at.% would shift and blur the bands, and may add far less, as it may at room temperature."}, "the switch for Re": "As the excess grows another defect takes it over, unless a second phase forms first. In equilibrium at 400 °C, with no vibrations, the fraction of their sites that each has at that switch is about 4e-09 in r²SCAN, 3e-09 in PBEsol and 7e-08 in RPBE.", "an excess of Re, below the switch": {"is held by": {"r²SCAN": "a vacancy on the Al site 8f", "PBEsol": "a vacancy on the Al site 8f", "RPBE": "a vacancy on the Al site 8f"}, "added resistivity in the dilute limit, µΩ·cm for each at.% more Re": {"r²SCAN": 281.0, "PBEsol": 266.0, "RPBE": 268.0}, "doubt": "Defects add very much in this crystal, as they do in semimetals. The value is only the slope at vanishing concentration, with the pure, cold crystal's Fermi level. A whole at.% would shift and blur the bands, and may add far less, as it may at room temperature."}, "an excess of Re, above the switch": {"is held by": {"r²SCAN": "Re on the Al site 8f", "PBEsol": "Re on the Al site 8f", "RPBE": "Re on the Al site 8f"}, "added resistivity in the dilute limit, µΩ·cm for each at.% more Re": {"r²SCAN": 97.4, "PBEsol": 101.0, "RPBE": 102.0}, "doubt": "Defects add very much in this crystal, as they do in semimetals. The value is only the slope at vanishing concentration, with the pure, cold crystal's Fermi level. A whole at.% would shift and blur the bands, and may add far less, as it may at room temperature."}}, "series": ["The resistivity of compounds for wiring that are off their composition (those whose own defects typically add over 60 µΩ·cm per at.%)", "The resistivity of self-interstitials in conductors for wiring (those whose own defects typically add over 60 µΩ·cm per at.%)", "The resistivity of vacancies in conductors for wiring (those whose own defects typically add over 60 µΩ·cm per at.%)", "The resistivity of antisites in conductors for wiring (those whose own defects typically add over 60 µΩ·cm per at.%)"], "structures, in r²SCAN": {"crystal": {"primitive vectors, Å": [[3.7939, -3.2875, 0.0], [3.7939, 3.2875, 0.0], [0.0, 0.0, 8.9985]], "atoms, Å": ["Al 2.4623 0 0", "Al 5.1256 0 4.4993", "Al 5.1256 0 0", "Al 2.4623 0 4.4993", "Al 3.7939 -2.4164 5.4038", "Al 3.7939 2.4164 0.9045", "Al 3.7939 -2.4164 8.094", "Al 3.7939 2.4164 3.5947", "Al 5.1655 -1.9208 2.2496", "Al 2.4224 1.9208 6.7489", "Al 2.4224 -1.9208 2.2496", "Al 5.1655 1.9208 6.7489", "Re 3.7939 0.2799 2.2496", "Re 3.7939 -0.2799 6.7489"], "supercell, in primitive vectors": [[-2, 2, -1], [-2, 2, 1], [2, 2, 1]]}, "Al begun between the sites, with a host atom displaced": {"place in the crystal, Å": [0.72, 0.541, 6.749], "nearest atoms, from there": ["Al 0 0 0", "Al 0.827 -2.316 0", "Al 1.904 1.685 0", "Re -0.669 2.455 0", "Al -0.789 1 -2.302", "Al -0.789 1 2.302", "Al -2.009 -1.922 0", "Al 1.7 -0.514 2.278", "Al 1.7 -0.514 -2.278", "Re 2.95 -0.764 0", "Al -3.034 1.338 0", "Al -0.732 -1.504 -2.935", "Al -0.732 -1.504 2.935", "Al 0.708 3.126 2.199", "Al 0.708 3.126 -2.199", "Al -3.158 -0.532 -2.255", "Al -3.158 -0.532 2.255", "Re -0.751 -4.217 0", "Al -2.14 3.149 2.178", "Al -2.14 3.149 -2.178", "Al 3.12 -2.92 -1.377", "Al 3.12 -2.92 1.377", "Re -4.467 -0.812 0", "Al 0.617 -3.938 -2.264", "Al 0.617 -3.938 2.264", "Al 4.516 1.342 0"]}, "Re begun between the sites, with a host atom displaced": {"place in the crystal, Å": [3.794, 2.135, 5.056], "nearest atoms, from there": ["Re 0 0 0", "Al 0.342 0.577 -2.383", "Al -0.019 2.479 -0.274", "Al 1.595 -0.368 1.884", "Al -1.604 -0.369 1.883", "Al -1.373 -2.118 -0.594", "Al 1.386 -2.115 -0.59", "Al -2.378 0.938 -0.556", "Al 2.402 0.933 -0.505", "Re -0.001 -2.43 1.684", "Al -0.003 1.777 2.406", "Re 0.02 -1.859 -2.825", "Al -2.358 -0.75 -2.968", "Al 2.509 -0.906 -3.045", "Al -3.914 -1.327 0.43", "Al -1.375 2.572 -2.971", "Al 3.918 -1.336 0.432", "Al -2.445 3.086 1.551", "Al 2.446 3.087 1.568", "Re -3.882 0.869 1.694", "Re 3.882 0.866 1.698", "Al 1.482 2.759 -3.014", "Re 0.002 4.191 1.647", "Al 0.001 -4.516 0.286", "Al -2.432 -3.502 1.687", "Al 2.432 -3.504 1.693", "Al -0.001 0.293 4.681"]}, "a vacancy on the Al site 8e": {"place in the crystal, Å": [2.462, 0.0, 0.0], "nearest atoms, from there": ["Al 2.5 0 0", "Al -2.371 0.867 -0.888", "Al -2.371 -0.867 0.888", "Al -1.053 -1.329 -2.097", "Al -1.053 1.329 2.097", "Re 1.358 -0.286 -2.317", "Re 1.358 0.286 2.317", "Al 1.268 -2.307 -0.803", "Al 1.268 2.307 0.803", "Al -0.028 1.887 -2.243", "Al -0.028 -1.887 2.243", "Al -1.135 -3.374 0.008", "Al -1.135 3.374 -0.008", "Al 2.684 1.922 -2.245", "Al 2.684 -1.922 2.245", "Al -2.449 0.843 -3.568", "Al -2.449 -0.843 3.568", "Al 1.345 -4.168 0.89", "Al 1.345 4.168 -0.89", "Re -2.441 3.002 -2.244", "Re -2.441 -3.002 2.244", "Al 1.333 -2.471 -3.522", "Al 1.333 2.471 3.522", "Al -0.001 -0.046 -4.508", "Al -0.001 0.046 4.508", "Al 3.741 -1.377 -2.214", "Al 3.741 1.377 2.214"]}, "a vacancy on the Al site 8f": {"place in the crystal, Å": [3.794, -2.416, 5.404], "nearest atoms, from there": ["Al 0 -1.688 -1.578", "Al 0 -0.119 2.405", "Re 0 2.165 1.364", "Al 2.434 -0.864 -0.898", "Al -2.434 -0.864 -0.898", "Al 1.301 2.299 -0.879", "Al -1.301 2.299 -0.879", "Al 2.355 1.007 1.294", "Al -2.355 1.007 1.294", "Al -1.364 -2.241 1.286", "Al 1.364 -2.241 1.286", "Al 1.367 0.479 -3.148", "Al -1.367 0.479 -3.148", "Re 0 2.69 -3.14", "Re 3.793 -1.158 1.338", "Re -3.793 -1.158 1.338", "Al 2.448 -0.878 3.58", "Al -2.448 -0.878 3.58", "Al 1.325 -4.16 -0.911", "Al -1.325 -4.16 -0.911", "Al 3.801 1.541 -1.803", "Al -3.801 1.541 -1.803", "Al -1.318 2.376 3.589", "Al 1.318 2.376 3.589", "Re 0 -4.461 1.342", "Al 0 -1.694 -4.383"]}, "a vacancy on the Al site 8g": {"place in the crystal, Å": [5.165, -1.921, 2.25], "nearest atoms, from there": ["Al -2.631 -0.03 0", "Re -1.43 2.277 0", "Al 1.097 -1.306 -2.182", "Al 1.097 -1.306 2.182", "Re 2.533 -1.131 0", "Al 2.325 1.026 -1.308", "Al 2.325 1.026 1.308", "Al -1.356 -2.198 -1.317", "Al -1.356 -2.198 1.317", "Al -0.073 1.934 2.216", "Al -0.073 1.934 -2.216", "Al 1.06 -3.244 0", "Al 1.001 3.293 0", "Al -1.38 -0.499 -3.151", "Al -1.38 -0.499 3.151", "Al -2.698 1.908 -2.241", "Al -2.698 1.908 2.241", "Re -1.357 -4.366 0", "Al 3.767 -1.37 2.258", "Al 3.767 -1.37 -2.258", "Al 1.048 0.549 -4.477", "Al 1.048 0.549 4.477", "Al -3.838 -1.368 2.237", "Al -3.838 -1.368 -2.237", "Al -1.398 4.371 -1.338", "Al -1.398 4.371 1.338"]}, "a vacancy on the Re site": {"place in the crystal, Å": [3.794, 0.28, 2.25], "nearest atoms, from there": ["Al 0 2.011 -1.327", "Al 0 2.011 1.327", "Al 1.387 -2.1 0", "Al -1.387 -2.1 0", "Al -1.365 -0.228 -2.247", "Al 1.365 -0.228 2.247", "Al 1.365 -0.228 -2.247", "Al -1.365 -0.228 2.247", "Al 2.408 1.105 0", "Al -2.408 1.105 0", "Al 0 -2.598 -3.028", "Al 0 -2.598 3.028", "Al 3.743 -1.125 -1.321", "Al 3.743 -1.125 1.321", "Al -3.743 -1.125 -1.321", "Al -3.743 -1.125 1.321", "Al 2.446 2.958 -2.235", "Al 2.446 2.958 2.235", "Al -2.446 2.958 2.235", "Al -2.446 2.958 -2.235", "Re 0 -0.546 -4.475", "Re 0 -0.546 4.475", "Al 1.394 4.367 0", "Al -1.394 4.367 0", "Al 0 -4.46 -1.375", "Al 0 -4.46 1.375"]}, "Al on the Re site": {"place in the crystal, Å": [3.794, 0.28, 2.25], "nearest atoms, from there": ["Al 0 -0.177 0", "Al 0 2.111 -1.358", "Al 0 2.111 1.358", "Al -1.396 -0.2 -2.316", "Al 1.396 -0.2 2.316", "Al 1.396 -0.2 -2.316", "Al -1.396 -0.2 2.316", "Al 2.475 1.129 0", "Al -2.475 1.129 0", "Al 1.425 -2.348 0", "Al -1.425 -2.348 0", "Al 0 -2.626 -3.072", "Al 0 -2.626 3.072", "Al 3.747 -1.126 -1.323", "Al 3.747 -1.126 1.323", "Al -3.747 -1.126 -1.323", "Al -3.747 -1.126 1.323", "Al 2.447 2.968 -2.245", "Al 2.447 2.968 2.245", "Al -2.447 2.968 2.245", "Al -2.447 2.968 -2.245", "Re 0 -0.539 -4.477", "Re 0 -0.539 4.477", "Al 1.402 4.373 0", "Al -1.402 4.373 0", "Al 0 -4.497 -1.41", "Al 0 -4.497 1.41"]}, "Re on the Al site 8e": {"place in the crystal, Å": [2.462, 0.0, 0.0], "nearest atoms, from there": ["Re -0.025 0 0", "Re 1.348 -0.254 -2.221", "Re 1.348 0.254 2.221", "Al -2.331 0.915 -0.855", "Al -2.331 -0.915 0.855", "Al 2.721 0 0", "Al -1.139 -1.331 -2.127", "Al -1.139 1.331 2.127", "Al 1.288 -2.321 -0.745", "Al 1.288 2.321 0.745", "Al -0.064 1.922 -2.117", "Al -0.064 -1.922 2.117", "Al -1.143 -3.352 0.002", "Al -1.143 3.352 -0.002", "Al 2.714 1.939 -2.296", "Al 2.714 -1.939 2.296", "Al -2.47 0.844 -3.547", "Al -2.47 -0.844 3.547", "Al 1.33 -2.432 -3.511", "Al 1.33 2.432 3.511", "Al 0.006 -0.016 -4.476", "Al 0.006 0.016 4.476", "Al 1.334 -4.21 0.887", "Al 1.334 4.21 -0.887", "Re -2.469 3.029 -2.253", "Re -2.469 -3.029 2.253"]}, "Re on the Al site 8f": {"place in the crystal, Å": [3.794, -2.416, 5.404], "nearest atoms, from there": ["Re 0 0.007 -0.105", "Al 0 -1.842 -1.729", "Al 0 -0.035 2.589", "Re 0 2.202 1.406", "Al 2.425 -0.723 -0.877", "Al -2.425 -0.723 -0.877", "Al -1.334 -2.138 1.15", "Al 1.334 -2.138 1.15", "Al 1.342 2.333 -0.87", "Al -1.342 2.333 -0.87", "Al 2.363 0.988 1.364", "Al -2.363 0.988 1.364", "Al 1.349 0.441 -3.134", "Al -1.349 0.441 -3.134", "Re 0 2.663 -3.108", "Re 3.822 -1.156 1.342", "Re -3.822 -1.156 1.342", "Al 2.459 -0.897 3.572", "Al -2.459 -0.897 3.572", "Al -1.326 2.406 3.617", "Al 1.326 2.406 3.617", "Al 3.847 1.597 -1.862", "Al -3.847 1.597 -1.862", "Al 1.332 -4.277 -0.917", "Al -1.332 -4.277 -0.917", "Re 0 -4.419 1.342"]}, "Re on the Al site 8g": {"place in the crystal, Å": [5.165, -1.921, 2.25], "nearest atoms, from there": ["Re 0.098 -0.239 0", "Re -1.421 2.239 0", "Al -2.656 -0.012 0", "Al -0.042 1.688 2.14", "Al -0.042 1.688 -2.14", "Re 2.516 -1.132 0", "Al -1.268 -2.17 -1.294", "Al -1.268 -2.17 1.294", "Al 1.087 -1.314 -2.272", "Al 1.087 -1.314 2.272", "Al 2.42 1.038 -1.313", "Al 2.42 1.038 1.313", "Al 1.013 -3.243 0", "Al 1.025 3.284 0", "Al -1.44 -0.519 -3.176", "Al -1.44 -0.519 3.176", "Al -2.698 1.993 -2.259", "Al -2.698 1.993 2.259", "Re -1.386 -4.368 0", "Al 3.782 -1.374 2.253", "Al 3.782 -1.374 -2.253", "Al -3.827 -1.396 2.241", "Al -3.827 -1.396 -2.241", "Al 1.053 0.558 -4.539", "Al 1.053 0.558 4.539", "Al -1.356 4.352 -1.342", "Al -1.356 4.352 1.342"]}}, "run_times": ["r²SCAN relaxation of the perfect crystal (14 atoms): 39 s on 8 vCPUs (Intel Xeon).", "r²SCAN relaxations from several starts, without symmetry, in the DFT code, 10 runs (55 to 57 atoms): 229 to 1,193 s each on 16 vCPUs (AMD EPYC).", "r²SCAN relaxation, 10 runs (223 to 225 atoms): 273 to 820 s each on 16 vCPUs (AMD EPYC).", "r²SCAN relaxation, in which at least one calculation stopped for want of memory, 2 runs: 967 to 1,079 s each on 16 vCPUs (AMD EPYC).", "r²SCAN relaxation, 2 runs (225 atoms): 29 to 32 s each on one H200.", "r²SCAN search for lower electronic states in the DFT code, 10 runs (55 to 57 atoms): 197 to 407 s each on 16 vCPUs (AMD EPYC).", "PBEsol stresses of the perfect crystal, for its volume, in the DFT code (14 atoms): 70 s on 8 vCPUs (AMD EPYC).", "PBEsol search for lower electronic states in the DFT code, 10 runs (55 to 57 atoms): 77 to 154 s each on 16 vCPUs (AMD EPYC).", "RPBE stresses of the perfect crystal, for its volume, in the DFT code (14 atoms): 71 s on 8 vCPUs (AMD EPYC).", "RPBE search for lower electronic states in the DFT code, 10 runs (55 to 57 atoms): 84 to 162 s each on 16 vCPUs (AMD EPYC).", "r²SCAN residual resistivity in the DFT code, 28 runs (55 to 225 atoms): 129 to 1,813 s each on 16 vCPUs (AMD EPYC).", "PBEsol residual resistivity in the DFT code, 10 runs (223 to 225 atoms): 371 to 751 s each on 16 vCPUs (AMD EPYC).", "RPBE residual resistivity in the DFT code, 10 runs (223 to 225 atoms): 407 to 772 s each on 16 vCPUs (AMD EPYC).", "LAK stresses of the perfect crystal, for its volume, in the DFT code (14 atoms): 175 s on 8 vCPUs (Intel Xeon).", "LAK residual resistivity in the DFT code, 10 runs (223 to 225 atoms): 483 to 814 s each on 16 vCPUs (AMD EPYC).", "r²SCAN+SOC residual resistivity in the DFT code, 10 runs (55 to 57 atoms): 502 to 1,050 s each on 16 vCPUs (AMD EPYC, Intel Xeon).", "r²SCAN single point on the perfect supercell in the DFT code, 2 runs (56 to 224 atoms): 18 to 35 s each on 16 vCPUs (AMD EPYC).", "PBEsol single point on the perfect supercell in the DFT code (224 atoms): 33 s on 16 vCPUs (AMD EPYC).", "RPBE single point on the perfect supercell in the DFT code (224 atoms): 41 s on 16 vCPUs (AMD EPYC).", "r²SCAN stresses of the perfect crystal, for its volume, in the DFT code (14 atoms): 123 s on 8 vCPUs (Intel Xeon)."]}